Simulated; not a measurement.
{"formula": "Ti6AgSn", "space_group": "P-6m2", "property": "electric field gradients and quadrupole couplings", "method": {"name": "r²SCAN", "program": "dft", "known_error": "In our tests on 74 crystals, none a known magnet or with a U, 83 quadrupole couplings lay typically 10% from the measured ones, but small ones can be far off, and in four salts with nearly degenerate d orbitals Fe's Mössbauer splittings were mostly 1.6 to 3 times too large."}, "notes": ["The gradients are for atoms at rest. Vzz is the tensor's principal value of largest size. A coupling is the size of eQVzz/h, for the isotope's tabulated quadrupole moment Q (Stone, IAEA, INDC(NDS)-0833, 2021). A site's number counts its element's sites in the structure's order.", "Spin–orbit coupling is left out, which can move the gradients at and beside Sn. In our tests it moved some heavy elements' by next to nothing, and Bi's in Bi₂Se₃ by over half.", "The remaining notes are on the crystal's structure and ground state.", "r²SCAN can give a metal moments that are too large, or that the real one lacks, and can choose the wrong order."], "caution": "Some of these results are doubtful; see the notes after them.", "structure": {"cell": {"a": 5.852, "c": 4.781}, "sites": [["Ti", "3j", 0.4996, 0.5004, 0], ["Ti", "3k", 0.8315, 0.1685, 0.5], ["Ag", "1a", 0, 0, 0], ["Sn", "1d", "1/3", "2/3", 0.5]], "relaxed_in": "r²SCAN", "starting_structure": "a calculated one from the Alexandria database"}, "values": {"sites": {"Ti1": {"Vzz_1e21_V_per_m2": -1.49, "asymmetry": 0.64, "Vzz_axis": "at right angles to c", "isotope": "49Ti", "quadrupole_coupling_size_MHz": 8.92, "highest_NQR_line_MHz": 1.83}, "Ti2": {"Vzz_1e21_V_per_m2": -0.54, "asymmetry": 0.93, "Vzz_axis": "at right angles to c", "isotope": "49Ti", "quadrupole_coupling_size_MHz": 3.24, "highest_NQR_line_MHz": 0.631}, "Ag": {"Vzz_1e21_V_per_m2": 3.16, "asymmetry": 0.41}, "Sn": {"Vzz_1e21_V_per_m2": 1.25, "asymmetry": 0.99}}}, "ground_state": {"method": "r²SCAN", "program": "dft", "energy_above_hull_meV_per_atom": 63, "magnetic_order": "antiferromagnetic"}, "notes_on_the_results": {"notes": ["At Ag and Sn, a coarser mesh of k-points may change the gradient by up to a quarter, or by 0.04 × 10²¹ V/m² where it is small.", "The gradients are those of the magnetic state, whose order, uneven filling of the orbitals or slight distortion can give a site a gradient or an asymmetry that the structure's symmetry forbids. Where it makes a site's atoms differ, the largest is given. Vzz runs from −1.49 to −1.41 at Ti1 and from −0.54 to +0.22 at Ti2. An NQR line leaves out the hyperfine field of that order, which would split it.", "Where the asymmetry is near 1, Vzz's sign and axis say little.", "The remaining notes are on the crystal's structure and ground state.", "In its magnetic order, a distortion strains the crystal by up to 1.0% and shifts atoms by up to 0.05 Å, which is averaged out in the structure that is given."]}, "run_times": {"this_property": ["r²SCAN single point with electric field gradients, 2 runs (16 atoms, spin-polarised): 2.7 min (320 k-points) and 4.3 min (640 k-points) on 16 vCPUs (AMD EPYC)."]}}